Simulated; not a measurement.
{"formula": "HgCd4Te5", "space_group": "R3m", "property": "surface energy and band edges", "of": {"face": "(1 1 -2 3)", "terminations": ["half a plane of Hg, with Te at 0.34 Å beneath it as cut", "half a plane of Hg, with Te at 0.11 Å beneath it as cut"]}, "method": {"name": "r²SCAN+rVV10 on a slab", "program": "dft"}, "notes": ["The cut leaves half of one plane on each side, and a face that ends in a whole plane can have very different values.", "The cut breaks 5.3 Cd–Te (2.82 Å) and 2.0 Hg–Te (2.83 Å) bonds per nm², for the two new faces together.", "The slab's two sides differ, so its energy and stress are their means, and any pair of numbers is in the order of the terminations.", "The slab is bare and stoichiometric. A learned potential (PET-OMat) chose its cut.", "The values leave out spin–orbit coupling.", "The remaining notes are on the crystal's structure and ground state.", "The ground state's two gaps alone don't show whether spin–orbit coupling has inverted the bands.", "Without spin–orbit coupling, a narrow gap in r²SCAN+rVV10 of a compound of Sb, Te, Hg or Tl can be too wide as well as too narrow.", "With spin–orbit coupling a gap in r²SCAN+rVV10 is usually too narrow, unless the bands are inverted, so it needn't be nearer the real one than the gap without."], "caution": "Some of these results are doubtful; see the notes after them.", "values": {"mean_surface_energy_J_per_m2": null, "ionisation_energy_eV": null, "electron_affinity_eV": null}, "structure": {"cell": {"a": 4.61, "c": 56.435}, "sites": [["Hg", "3a", 0, 0, 0], ["Cd", "3a", 0, 0, 0.2], ["Cd", "3a", 0, 0, 0.3999], ["Cd", "3a", 0, 0, 0.5999], ["Cd", "3a", 0, 0, 0.8], ["Te", "3a", 0, 0, 0.0501], ["Te", "3a", 0, 0, 0.25], ["Te", "3a", 0, 0, 0.45], ["Te", "3a", 0, 0, 0.6499], ["Te", "3a", 0, 0, 0.85]], "relaxed_in": "r²SCAN+rVV10", "starting_structure": "a calculated one from the Alexandria database", "slab": {"atoms": 160, "thickness_A": 18.3, "surface_cell": {"a": 15.97, "b": 19.0, "gamma": 94.0}}}, "ground_state": {"method": "r²SCAN+rVV10", "program": "dft", "energy_above_hull_meV_per_atom": 2, "magnetic_order": "none"}, "notes_on_the_results": {"notes": ["As cut, the slab has an electric field inside, from a polar cut or from charge that passes between its sides, and it wasn't relaxed. Another termination of this face needn't have one. Such a field tilts a slab's levels, and makes its energy depend on its thickness. So its figures are unreliable, and none is given as a value."], "on_the_method": {"known_error": "None applies, since it gives no value."}}, "run_times": {"this_property": ["The learned potential PET-OMat, first guess at the structure, which DFT may not use (10 atoms): 9 s on 4 vCPUs (AMD EPYC).", "The learned potential PET-OMat, screening and relaxations of candidate slabs, 4 runs (at most 128 atoms): from 74 s (1 face) to 8.1 min (14 faces) on 16 vCPUs (AMD EPYC), summing to 12 min.", "r²SCAN+rVV10 relaxation in a fixed cell, 2 runs (50 atoms, cell with vacuum): 6 s (5 k-points, 4 steps) and 6 s (6 k-points, 5 steps) on one H100 GPU.", "r²SCAN+rVV10 relaxation in a fixed cell (50 atoms, 6 k-points, cell with vacuum, 6 steps): 2.3 min on 16 vCPUs (AMD EPYC).", "r²SCAN+rVV10 single point, 4 runs: from 29 s (10 atoms, 120 k-points) to 11 min (50 atoms, 8 k-points, cell with vacuum) on 4 vCPUs, summing to 20 min.", "r²SCAN+rVV10 single point (10 atoms, 105 k-points): 18 s on 16 vCPUs (AMD EPYC).", "r²SCAN+rVV10 single point (50 atoms, 8 k-points, cell with vacuum): 5 s on one H100 GPU.", "r²SCAN+rVV10 relaxation in a fixed cell, 3 runs (80 atoms, cell with vacuum): from 3.0 min (6 k-points, 6 steps) to 6.7 min (6 k-points, 7 steps) on 16 vCPUs (AMD EPYC), summing to 13 min.", "r²SCAN+rVV10 single point, 20 runs: from 24 s (50 atoms, 3 k-points, cell with vacuum) to 12 min (100 atoms, 18 k-points, cell with vacuum) on 16 vCPUs (AMD EPYC), summing to 56 min.", "r²SCAN+rVV10 single point (10 atoms, 126 k-points): 56 s on 4 vCPUs (AMD EPYC).", "r²SCAN+rVV10 single point (160 atoms, 12 k-points, cell with vacuum): 16 min on 32 vCPUs (Intel Xeon).", "r²SCAN+rVV10 single point with band energies, 3 runs (80 atoms, cell with vacuum): from 4.5 min (8 k-points, bands at 11 k-points) to 5.6 min (7 k-points, bands at 13 k-points) on 16 vCPUs (AMD EPYC), summing to 15 min.", "r²SCAN+rVV10 single point with band energies, 2 runs (10 atoms, bands at 1 k-point): 14 s (49 k-points) and 16 s (64 k-points) on 4 vCPUs (AMD EPYC).", "HSE06 single point (10 atoms, 49 k-points): 19 s on 16 vCPUs (AMD EPYC).", "HSE06 single point, 3 runs (50 atoms, cell with vacuum): from 4.4 min to 6.1 min (both of those: 3 k-points) on 16 vCPUs (AMD EPYC), summing to 16 min.", "Together these used 41 vCPU-hours and 18 s of an H100.", "These runs were for 6 cuts of its faces together."]}}